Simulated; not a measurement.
{"material": "amorphous SiO₂/largely crystalline HfO₂ with an oxide layer of 75% Ac and 25% Pb", "family": "dipole layers between amorphous silica and largely crystalline hafnia", "design": {"dopant": "Pb", "codopant": "Ac", "share": 75}, "added_cations_1e14_per_cm2": {"Ac": 5.44, "Pb": 1.81}, "method": "Learned potentials made this structure. NEP89 quenched the two films, and PET-MAD relaxed them, and then, with every mass set to 25 u, melted the middle of the stack at 5000 K, held it at 3200 K for 4.5 ps, cooled it to 1400 K in 9 ps and then to 100 K, and relaxed it. r²SCAN at 500 eV (PAW, Γ point, dipole correction) then relaxed it for up to 12 steps, towards 0.12 eV/Å. Atoms tagged 0 stayed where the potentials put them, and those tagged 2 moved as one body. The undoped stacks' and crystalline oxides' values were calculated beforehand in the DFT code, with the same PAW files. A threshold shift is the vacuum step of a blank, which is the same stack with a layer of HfO₂, less this stack's.", "check_against_measurements": "This method missed its check: for six elements, differences between mean shifts were 0.32 V off, where 0.25 was allowed and predicting no change gives 0.44. That supports a large change's direction, and not its size. The other quantities are unchecked. No measured shift was compared for Ac. No measured shift was compared for Pb.", "limits": "There is no silicon channel, gate metal or fixed charge, and the layer was put at the interface by hand. The potentials have no explicit long-range electrostatics. PET-MAD's energies favour large dipoles more than r²SCAN's do, so it probably exaggerates differences between layers. The slab's free faces can set its gap. The melt's height is fixed by an assumed volume for each oxide, which the added thickness mostly repeats.", "note": "This is one small glass. Its step scatters from glass to glass by 0.6 to 1.2 V, depending on the layer, so only the mean of many is a prediction. A state's shares are as the DFT code divides it among the atoms, and another division would give other shares.", "zero_of_the_shifts": "The blank only adds HfO₂ to HfO₂, which should shift nothing, yet its vacuum step lies 0.26 ± 0.05 V from that of the stack with no layer, for an unknown cause. So the zero of these shifts is unsure by about that much, and those from the blank were mostly more negative than the measured ones.", "threshold_shift_of_all_cells_V": {"mean": -0.815, "standard_error": 0.072, "cells": 127, "mean_from_the_stack_with_no_layer": -0.549}, "r2SCAN": {"vacuum_step_hafnia_less_silica_eV": -0.048, "slab_gap_eV": 3.057, "highest_filled_state_shares": {"O": 0.96, "Si": 0.0, "Hf": 0.04, "Pb": 0.0, "Ac": 0.0}, "lowest_empty_state_shares": {"O": 0.45, "Si": 0.02, "Hf": 0.04, "Pb": 0.37, "Ac": 0.11}, "threshold_shift_V": -1.523, "largest_force_left_eV_per_angstrom": 0.114, "dopants": {"Ac": {"effective_coordination_number": 5.93, "oxygen_bond_angstrom": 2.568, "share_of_its_oxygens_on_Si": 0.42, "share_of_its_oxygens_on_Hf": 0.64}, "Pb": {"effective_coordination_number": 3.05, "oxygen_bond_angstrom": 2.331, "share_of_its_oxygens_on_Si": 0.43, "share_of_its_oxygens_on_Hf": 0.71}}, "Si_O_Si_bridges": 41, "oxygens_on_one_Si": 14, "O_O_bonds": 0}, "structure_from_the_learned_potentials": {"cell_angstrom": [10.5, 10.5, 30.0], "elements": "O Si Si O O Si Si O O Si O O O O O O Si Si O O O O O Si O O O O O Si O O Si Si Si O O O O O Si O Si O O Si O Si O O O O O O Si Si Si O Si O Si O O O O O Si Si Si O O O O O O O Hf O O Hf Hf O Hf O Hf O O Hf O O O Hf O O Hf O Hf O O Hf O O O O Hf O O O Hf Hf O O O Hf O Hf O Hf O O O Hf O Hf O Hf O O O Hf O O Hf O O Hf O Hf O O O Hf O O O O O O O Pb O O Pb Ac O Ac O Ac Ac O Ac Ac O", "tags": "0111011010010010000011001111000001011000110100110100011000110100110110001221211212112121121222211112112222122112222121112112211212111221221121221111111111111111111", "positions_angstrom": [[3.617, 1.126, 7.469], [8.889, 7.798, 12.709], [0.586, 0.987, 11.799], [7.769, 0.714, 10.219], [2.63, 7.328, 5.642], [6.931, 5.941, 11.701], [3.321, 1.835, 11.541], [6.095, 4.151, 5.879], [9.95, 7.108, 13.76], [1.507, 3.139, 6.265], [9.418, 0.23, 6.096], [1.836, 8.162, 10.07], [2.141, 4.634, 6.026], [0.182, 6.115, 6.088], [6.088, 2.957, 10.295], [10.441, 2.784, 5.932], [6.279, 2.517, 6.069], [1.749, 6.162, 6.418], [7.219, 9.412, 6.947], [8.988, 1.961, 8.019], [4.144, 0.688, 12.225], [8.344, 9.234, 13.176], [2.459, 2.173, 5.368], [8.832, 9.543, 7.048], [6.196, 4.692, 12.375], [4.143, 8.926, 10.78], [7.564, 6.828, 12.878], [2.639, 7.762, 12.534], [9.32, 8.074, 6.652], [2.61, 7.685, 8.738], [4.846, 8.746, 6.409], [6.202, 2.205, 7.668], [6.778, 5.261, 6.869], [9.966, 5.738, 14.677], [9.443, 6.507, 7.024], [1.596, 10.137, 11.767], [10.265, 1.155, 13.172], [1.699, 2.822, 7.86], [9.465, 6.393, 8.655], [7.808, 2.2, 5.617], [4.658, 9.569, 16.116], [5.733, 6.85, 11.085], [3.26, 8.761, 6.185], [8.088, 5.508, 10.674], [5.09, 1.649, 5.353], [9.194, 1.832, 6.394], [3.018, 1.609, 9.964], [2.534, 8.865, 11.351], [9.324, 9.931, 8.547], [9.387, 7.676, 11.159], [3.969, 6.852, 9.051], [2.619, 8.9, 7.663], [6.53, 4.688, 8.369], [0.298, 5.481, 10.815], [5.779, 3.221, 11.876], [3.077, 2.262, 8.496], [6.088, 8.315, 7.315], [6.265, 6.781, 6.825], [9.515, 6.252, 10.266], [1.789, 2.166, 12.096], [3.602, 1.123, 5.838], [4.093, 3.268, 11.884], [8.343, 5.433, 6.525], [1.749, 6.509, 8.025], [10.333, 1.153, 10.375], [8.535, 5.204, 15.246], [5.746, 3.326, 8.746], [9.07, 0.868, 9.299], [4.965, 7.715, 9.999], [5.972, 8.356, 8.948], [3.092, 10.142, 5.335], [4.138, 3.494, 8.596], [6.89, 2.855, 20.96], [0.292, 7.871, 22.641], [0.34, 9.622, 24.596], [0.557, 3.154, 16.096], [1.706, 9.62, 23.121], [2.435, 2.793, 18.048], [4.147, 3.287, 20.081], [6.955, 2.614, 23.14], [3.655, 7.369, 18.5], [5.544, 0.868, 22.651], [5.721, 4.509, 20.5], [6.138, 9.674, 16.766], [9.547, 4.365, 24.232], [6.797, 4.255, 18.763], [8.399, 9.618, 24.662], [10.362, 4.336, 20.666], [3.086, 3.168, 15.236], [8.066, 4.364, 22.853], [0.541, 4.485, 18.67], [6.955, 6.115, 23.139], [3.142, 9.618, 24.656], [8.401, 6.118, 24.661], [1.706, 2.62, 23.119], [7.189, 7.782, 18.718], [7.988, 7.713, 20.508], [0.339, 5.938, 16.033], [1.549, 5.866, 20.883], [6.958, 9.616, 23.135], [3.052, 5.432, 17.595], [10.16, 0.8, 16.44], [5.585, 2.614, 24.612], [5.54, 4.363, 22.653], [1.705, 6.12, 23.121], [2.821, 7.871, 22.837], [1.803, 9.473, 21.008], [8.07, 7.866, 22.848], [9.545, 7.867, 24.231], [2.658, 4.448, 19.499], [4.427, 9.126, 19.131], [5.541, 7.859, 22.653], [8.4, 2.614, 24.665], [9.547, 0.867, 24.23], [5.586, 6.112, 24.612], [3.006, 7.918, 14.561], [0.29, 4.369, 22.64], [6.339, 9.787, 18.953], [7.015, 9.449, 20.849], [9.497, 6.179, 20.221], [0.342, 2.62, 24.597], [2.015, 4.64, 16.086], [1.556, 3.06, 20.764], [4.288, 4.368, 24.234], [5.585, 9.616, 24.602], [0.219, 2.442, 18.028], [9.704, 8.741, 19.756], [2.824, 0.868, 22.835], [4.203, 5.909, 19.812], [4.288, 7.867, 24.234], [6.906, 6.103, 21.047], [5.759, 1.21, 18.932], [7.524, 2.365, 19.115], [2.82, 4.372, 22.837], [0.341, 6.118, 24.598], [9.815, 9.908, 17.965], [0.294, 0.874, 22.639], [4.29, 0.867, 24.232], [8.711, 3.0, 17.364], [1.798, 7.756, 18.757], [8.072, 0.866, 22.845], [0.827, 7.837, 20.484], [3.143, 2.619, 24.648], [3.143, 6.121, 24.653], [3.951, 8.102, 16.559], [0.112, 4.531, 13.776], [9.253, 8.334, 16.871], [0.83, 0.624, 18.734], [3.774, 0.391, 16.438], [4.517, 2.573, 16.965], [4.67, 9.207, 14.504], [1.679, 9.144, 14.986], [7.557, 8.242, 15.537], [1.749, 0.992, 15.008], [9.443, 2.764, 19.814], [3.004, 0.846, 20.021], [8.188, 0.355, 18.52], [8.874, 5.681, 17.765], [1.94, 5.057, 12.32], [6.537, 2.157, 12.803], [8.966, 2.654, 14.943], [6.499, 10.444, 11.935], [2.635, 5.919, 14.573]]}, "structure_after_r2SCAN": {"cell_angstrom": [10.5, 10.5, 30.0], "elements": "O Si Si O O Si Si O O Si O O O O O O Si Si O O O O O Si O O O O O Si O O Si Si Si O O O O O Si O Si O O Si O Si O O O O O O Si Si Si O Si O Si O O O O O Si Si Si O O O O O O O Hf O O Hf Hf O Hf O Hf O O Hf O O O Hf O O Hf O Hf O O Hf O O O O Hf O O O Hf Hf O O O Hf O Hf O Hf O O O Hf O Hf O Hf O O O Hf O O Hf O O Hf O Hf O O O Hf O O O O O O O Pb O O Pb Ac O Ac O Ac Ac O Ac Ac O", "tags": "0111011010010010000011001111000001011000110100110100011000110100110110001221211212112121121222211112112222122112222121112112211212111221221121221111111111111111111", "positions_angstrom": [[3.617, 1.126, 7.469], [8.903, 7.796, 12.651], [0.61, 0.967, 11.702], [7.799, 0.712, 10.243], [2.63, 7.328, 5.642], [6.967, 5.889, 11.661], [3.334, 1.812, 11.519], [6.095, 4.151, 5.879], [9.964, 7.053, 13.64], [1.507, 3.139, 6.265], [9.418, 0.23, 6.096], [1.85, 8.192, 10.046], [2.141, 4.634, 6.026], [0.182, 6.115, 6.088], [6.115, 2.943, 10.273], [10.441, 2.784, 5.932], [6.279, 2.517, 6.069], [1.749, 6.162, 6.418], [7.219, 9.412, 6.947], [8.988, 1.961, 8.019], [4.101, 0.644, 12.224], [8.342, 9.204, 13.179], [2.459, 2.173, 5.368], [8.832, 9.543, 7.048], [6.253, 4.64, 12.36], [4.184, 8.899, 10.774], [7.541, 6.864, 12.789], [2.671, 7.726, 12.48], [9.32, 8.074, 6.652], [2.61, 7.685, 8.738], [4.846, 8.746, 6.409], [6.202, 2.205, 7.668], [6.778, 5.261, 6.869], [9.954, 5.645, 14.495], [9.443, 6.507, 7.024], [1.608, 10.117, 11.727], [10.261, 1.1, 13.044], [1.699, 2.822, 7.86], [9.465, 6.393, 8.655], [7.808, 2.2, 5.617], [4.732, 9.551, 15.879], [5.738, 6.737, 11.004], [3.26, 8.761, 6.185], [8.153, 5.456, 10.674], [5.09, 1.649, 5.353], [9.194, 1.832, 6.394], [3.056, 1.57, 9.936], [2.562, 8.852, 11.341], [9.324, 9.931, 8.547], [9.383, 7.685, 11.096], [3.969, 6.852, 9.051], [2.619, 8.9, 7.663], [6.53, 4.688, 8.369], [0.374, 5.496, 10.727], [5.815, 3.174, 11.861], [3.077, 2.262, 8.496], [6.088, 8.315, 7.315], [6.265, 6.781, 6.825], [9.559, 6.242, 10.261], [1.798, 2.151, 12.018], [3.602, 1.123, 5.838], [4.137, 3.225, 11.84], [8.343, 5.433, 6.525], [1.749, 6.509, 8.025], [10.399, 1.166, 10.269], [8.495, 5.152, 15.025], [5.746, 3.326, 8.746], [9.07, 0.866, 9.301], [4.98, 7.683, 9.992], [5.972, 8.356, 8.948], [3.092, 10.142, 5.335], [4.138, 3.494, 8.596], [6.94, 2.768, 20.664], [0.336, 7.775, 22.327], [0.385, 9.526, 24.282], [0.564, 3.029, 15.838], [1.751, 9.524, 22.807], [2.482, 2.788, 17.692], [4.197, 3.203, 19.752], [7.0, 2.517, 22.826], [3.76, 7.302, 18.297], [5.589, 0.772, 22.337], [5.763, 4.422, 20.205], [6.229, 9.703, 16.486], [9.592, 4.268, 23.918], [6.783, 4.153, 18.456], [8.444, 9.522, 24.347], [10.419, 4.257, 20.362], [3.084, 3.153, 14.957], [8.111, 4.267, 22.539], [0.599, 4.395, 18.363], [7.0, 6.018, 22.825], [3.187, 9.522, 24.342], [8.446, 6.022, 24.347], [1.751, 2.523, 22.805], [7.172, 7.706, 18.442], [8.035, 7.627, 20.213], [0.326, 5.796, 15.855], [1.594, 5.772, 20.585], [7.003, 9.519, 22.821], [3.142, 5.396, 17.383], [10.106, 0.728, 16.19], [5.63, 2.518, 24.298], [5.584, 4.267, 22.339], [1.75, 6.024, 22.807], [2.866, 7.774, 22.523], [1.828, 9.379, 20.709], [8.114, 7.769, 22.534], [9.59, 7.77, 23.917], [2.721, 4.391, 19.241], [4.487, 9.087, 18.908], [5.586, 7.763, 22.339], [8.444, 2.517, 24.351], [9.592, 0.771, 23.916], [5.631, 6.016, 24.298], [3.026, 7.82, 14.502], [0.334, 4.273, 22.326], [6.39, 9.729, 18.694], [7.09, 9.374, 20.568], [9.546, 6.098, 19.952], [0.387, 2.523, 24.283], [2.001, 4.516, 15.974], [1.605, 2.972, 20.457], [4.333, 4.271, 23.92], [5.629, 9.52, 24.288], [0.213, 2.347, 17.747], [9.744, 8.639, 19.443], [2.868, 0.772, 22.521], [4.254, 5.838, 19.621], [4.333, 7.77, 23.92], [6.962, 6.005, 20.734], [5.785, 1.144, 18.638], [7.549, 2.272, 18.823], [2.864, 4.276, 22.523], [0.386, 6.022, 24.284], [9.847, 9.819, 17.662], [0.339, 0.777, 22.325], [4.334, 0.77, 23.918], [8.707, 2.906, 17.1], [1.905, 7.692, 18.491], [8.117, 0.77, 22.531], [0.863, 7.75, 20.176], [3.188, 2.523, 24.334], [3.187, 6.025, 24.339], [4.097, 8.062, 16.372], [0.055, 4.449, 13.57], [9.246, 8.256, 16.593], [0.888, 0.547, 18.406], [3.838, 0.35, 16.246], [4.576, 2.556, 16.667], [4.701, 9.175, 14.277], [1.719, 9.046, 14.951], [7.476, 8.052, 15.399], [1.779, 0.924, 14.84], [9.464, 2.718, 19.523], [3.06, 0.768, 19.704], [8.242, 0.274, 18.282], [8.84, 5.542, 17.504], [2.0, 4.968, 12.281], [6.553, 2.098, 12.788], [8.93, 2.564, 14.671], [6.434, 10.33, 11.941], [2.627, 5.855, 14.491]]}, "run_times": ["melt and quench of 2 cells with the learned potential PET-MAD, 64 runs (163 atoms): 2,033 to 6,212 s each on 4 vCPUs (AMD EPYC, Intel Xeon).", "r²SCAN relaxation, 128 runs (163 atoms): 341 to 1,994 s each on 16 vCPUs (AMD EPYC, Intel Xeon).", "HSE06 single point, 4 runs (163 atoms): 802 to 1,280 s each on 16 vCPUs (AMD EPYC, Intel Xeon)."]}